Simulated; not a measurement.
{"formula": "C10H15Cl2CrO", "space_group": "P-1", "property": "effective masses", "method": {"name": "r²SCAN+rVV10 without spin–orbit coupling or phonons, as the bare bands' conductivity masses, averaged over each edge's carriers at 300 K", "program": "The DFT code and BoltzTraP2 26.3.1"}, "notes": ["A carrier's mass is the harmonic mean over directions.", "The distance to the next band is the least at one k-point, among the states within 0.1 eV of the edge.", "A density-of-states mass is that of one band with both spins which would hold as many carriers.", "The moments are held in their order, which a real crystal may have lost at 300 K. Another order, even of nearly the same energy, can halve or double a heavy mass.", "Values are capped at 50 mₑ. A heavier mass is only rough, and the interpolation's noise can make it far too light.", "Coordinates of k are in the reciprocal axes of the conventional cell.", "The remaining notes are on the crystal's structure and ground state.", "Without a U, the gap in r²SCAN+rVV10 of a compound with moments on an open d shell can be several times too narrow.", "r²SCAN+rVV10 can choose the wrong magnetic order, or give one to a crystal that really has none."], "caution": "Some of these results are doubtful; see the notes after them.", "structure": {"cell": {"a": 6.283, "b": 8.439, "c": 10.81, "alpha": 84.91, "beta": 85.94, "gamma": 87.89}, "sites": [["Cr", "2i", 0.0388, 0.2308, 0.2075], ["H", "2i", 0.2103, 0.0287, 0.5074], ["H", "2i", 0.2191, 0.7815, 0.4563], ["H", "2i", 0.1353, 0.1242, 0.86], ["H", "2i", 0.1873, 0.4179, 0.6986], ["H", "2i", 0.1431, 0.1381, 0.6376], ["H", "2i", 0.1689, 0.586, 0.5215], ["H", "2i", 0.2253, 0.0054, 0.9904], ["H", "2i", 0.2221, 0.4065, 0.8604], ["H", "2i", 0.2405, 0.5571, 0.0218], ["H", "2i", 0.2347, 0.7559, 0.0622], ["H", "2i", 0.4131, 0.0968, 0.5926], ["H", "2i", 0.4335, 0.6501, 0.4981], ["H", "2i", 0.4111, 0.0917, 0.8763], ["H", "2i", 0.4469, 0.4203, 0.7518], ["H", "2i", 0.4792, 0.6632, 0.0136], ["C", "2i", 0.2545, 0.8993, 0.6848], ["C", "2i", 0.2531, 0.0481, 0.6007], ["C", "2i", 0.2618, 0.7427, 0.6519], ["C", "2i", 0.2582, 0.894, 0.8189], ["C", "2i", 0.269, 0.6373, 0.7649], ["C", "2i", 0.2693, 0.6879, 0.525], ["C", "2i", 0.2557, 0.0359, 0.8909], ["C", "2i", 0.2805, 0.4606, 0.7696], ["C", "2i", 0.2831, 0.7322, 0.8664], ["C", "2i", 0.3088, 0.6738, 0.9983], ["O", "2i", 0.1279, 0.2944, 0.0734], ["Cl", "2i", 0.2038, 0.365, 0.3383], ["Cl", "2i", 0.2173, 0.0009, 0.2512]], "relaxed_in": "r²SCAN+rVV10", "starting_structure": "a measured one from the Crystallography Open Database"}, "values": {"electron_mass_mₑ": 48, "electron_masses_by_direction_mₑ": {"at 2° from a": 23, "at 5° from b": "over 50", "at 4° from the normal to the ab plane": "over 50"}, "electron_density_of_states_mass_mₑ": 9.7, "effective_density_of_conduction_states_at_300_K_per_cm3": 7.6e+20, "conduction_bottom_at": "zone-boundary point k = (0.5, 0, 0)", "distance_to_the_next_conduction_band_of_its_spin_eV": 0.0, "distance_to_the_conduction_bottom_of_the_other_spin_eV": 0.61, "hole_mass_mₑ": "over 50", "hole_masses_by_direction_mₑ": {"at 16° from [01−1]": 25, "at 5° from [011]": "over 50", "at 5° from the normal to the bc plane": "over 50"}, "hole_density_of_states_mass_mₑ": 11, "effective_density_of_valence_states_at_300_K_per_cm3": 9.6e+20, "valence_top_at": "Γ", "distance_to_the_next_valence_band_of_its_spin_eV": 0.0, "distance_to_the_valence_top_of_the_other_spin_eV": 0.34}, "ground_state": {"method": "r²SCAN+rVV10", "program": "dft", "energy_above_hull_meV_per_atom": 129, "magnetic_order": "ferromagnetic", "kind_of_order_is_decided_in_this_method": false}, "notes_on_the_results": {"notes": ["Electrons, whose edge lies at the zone-boundary point k = (0.5, 0, 0): 23.0 mₑ at 2° from a, 66 at 5° from b and 260 at 4° from the normal to the ab plane, with a harmonic mean of 47.9. Their density-of-states mass, that of one band with both spins which would hold as many carriers as all their valleys do, is 9.70 mₑ. At the edge's own wavevector, the next band of its spin lies 0.06 eV higher. Among the states within 0.1 eV of the edge, that vertical distance falls to zero. The other spin's edge lies about 0.61 eV higher.", "The valence band comes within 0.02 eV of its top at the zone-boundary point k = (0.5, 0, 0) too.", "Holes, whose edge lies at Γ: 25.3 mₑ at 16° from [01−1], 62 at 5° from [011] and 250 at 5° from the normal to the bc plane, with a harmonic mean of 50. Their band comes within 0.02 eV of that edge at the zone-boundary point k = (0.5, 0, 0), where the gap counts as direct. Their density-of-states mass, that of one band with both spins which would hold as many carriers as all their valleys do, is 11.4 mₑ. At the edge's own wavevector, the next band of its spin lies 0.10 eV lower. Among the states within 0.1 eV of the edge, that vertical distance falls to zero. The other spin's edge lies about 0.34 eV lower.", "HSE06 puts a band edge in another valley, so the masses may differ from these.", "The gap of these bands, 1.43 eV, is well under HSE06's, 2.64, but HSE06 can overstate the gaps of such compounds, so either may be the nearer.", "The remaining notes are on the crystal's structure and ground state.", "Its volume ends 6% smaller than in the measured structure from which it began. The calculation leaves out thermal and zero-point expansion.", "The magnetic order is undecided, since the lowest states are too close to rank with confidence.", "The gap depends on the order: in r²SCAN+rVV10 and on the same k-points, another state, with opposed spins and no net moment, has a gap that is 0.06 eV wider."], "on_the_method": {"known_error": "We have no test on magnets or on crystals of molecules or on bands as narrow as its electrons' and holes', whose masses depend strongly on the functional, and whose real carriers often hop as small polarons."}}, "run_times": {"this_property": ["r²SCAN+rVV10 single point with band energies, 5 runs (58 atoms, 72 k-points, spin-polarised): from 26 s (bands at 1 k-point) to 3.1 min (bands at 320 k-points) on 16 vCPUs, summing to 7.5 min.", "BoltzTraP2, band interpolation and Boltzmann transport (58 atoms, 8 bands, 85 irreducible k-points): 3 s on 4 vCPUs (AMD EPYC).", "Together these used 2.0 vCPU-hours."]}}